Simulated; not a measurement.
{"formula": "EuAsO2I", "space_group": "P2_1/m", "property": "orbital make-up of the electronic states", "method": {"name": "r²SCAN, with Löwdin's projections of the states", "program": "our DFT code", "known_error": "In our tests on 61 crystals, our DFT code and VASP agreed within 0.05 eV on a centre and 1 point on a share nine times in ten, but another choice of orbitals often changes a share by 10 to 60% of itself, and typically moves a centre by 0.1 eV, or by 0.3 for an early metal's d and 0.7 for a metal's p."}, "notes": ["Our DFT code projects the states on free atoms' orbitals, made orthogonal by Löwdin's method, and our own script averages over energy, so counts and shares are approximate.", "A shell's centre is the mean energy of the middle 80% of its filled states, over all its element's atoms, and its marks are the means around their 10% and 90% points. Its count includes its share of the bonds, so a formally empty shell has one too.", "What a shell has below the lowest energy that is counted, as in the 2s bands of N, O and F, is left out, so its count can be short.", "Energies are from the valence-band top, and states are counted down to −12 eV, or −17 for As 4s. A shell may have gaps between its marks, so its centre is a mean and needn't be a level. Weight in a distant band can pull a mark far out, and the centre too.", "The shares of the highest filled and the lowest empty state are means over any states that are degenerate with them. Those within 0.3 eV can differ, since a flatter band nearby can outweigh that state.", "The rest of the states lies in shells that aren't named, such as most elements' outer s, or in no orbital, as between the atoms. Most metals' empty p shells aren't projected on, so their neighbours' counts and shares take in part of that weight.", "The d shell of Eu is wide enough to take in part of the neighbours' states, so its weight in the filled states can be too high.", "These states are calculated without spin–orbit coupling, which would split Eu 4f and I 5p, and could mix or swap the make-up of the band edges.", "The remaining notes are on the crystal's structure and ground state.", "r²SCAN can make the volume of a compound of divalent Eu 5% too small.", "r²SCAN puts europium's filled 4f states too high, so the real gap may be much wider than r²SCAN's.", "The ground state's two gaps alone don't show whether spin–orbit coupling has inverted the bands.", "With spin–orbit coupling a gap in r²SCAN is usually too narrow, unless the bands are inverted, so it needn't be nearer the real one than the gap without.", "r²SCAN can choose the wrong magnetic order, or give one to a crystal that really has none."], "caution": "The crystal's structure or ground state is in some doubt; see the notes after the results.", "values": {"filled_shells": {"Eu 5d": {"electrons_per_atom": 0.9, "centre_eV": -5.08, "lower_mark_eV": -7.8, "upper_mark_eV": -2.9}, "Eu 4f": {"electrons_per_atom": 6.9, "centre_eV": -0.14, "lower_mark_eV": -0.2, "upper_mark_eV": -0.1}, "As 4s": {"electrons_per_atom": 1.4, "centre_eV": -10.32, "lower_mark_eV": -13.1, "upper_mark_eV": -3.4}, "As 4p": {"electrons_per_atom": 1.7, "centre_eV": -6.79, "lower_mark_eV": -8.9, "upper_mark_eV": -3.6}, "O 2p": {"electrons_per_atom": 4.6, "centre_eV": -6.11, "lower_mark_eV": -8.5, "upper_mark_eV": -4.2}, "I 5p": {"electrons_per_atom": 5.3, "centre_eV": -3.88, "lower_mark_eV": -4.9, "upper_mark_eV": -3.1}}, "shares_within_0.3_eV_of_the_valence_band_top_percent": {"Eu 4f": 98, "Eu 5d": 1}, "shares_within_0.3_eV_of_the_conduction_band_bottom_percent": {"As 4p": 62, "Eu 5d": 10, "O 2p": 8, "Eu 4f": 3, "I 5p": 1, "the rest": 14}, "shares_of_the_highest_filled_state_percent": {"Eu 4f": 96, "I 5p": 1, "O 2p": 1}, "shares_of_the_lowest_empty_state_percent": {"As 4p": 57, "Eu 5d": 11, "Eu 4f": 10, "O 2p": 8, "the rest": 14}, "other_spins_edge_below_the_valence_band_top_eV": 2.76, "other_spins_edge_above_the_conduction_band_bottom_eV": 0.02, "top_and_bottom_have_opposite_spins": false}, "structure": {"cell": {"a": 7.212, "b": 4.218, "c": 7.509, "beta": 103.45}, "sites": [["Eu", "2e", 0.0783, 0.25, 0.3169], ["As", "2e", 0.5883, 0.25, 0.3838], ["O", "2e", 0.4323, 0.25, 0.5454], ["O", "2e", 0.8254, 0.25, 0.5161], ["I", "2e", 0.2287, 0.25, 0.9341]], "relaxed_in": "r²SCAN", "starting_structure": "a calculated one from the Open Quantum Materials Database"}, "ground_state": {"method": "r²SCAN", "program": "our DFT code", "energy_above_hull_meV_per_atom": 85, "magnetic_order": "ferromagnetic", "kind_of_order_is_decided_in_this_method": false}, "notes_on_the_results": {"notes": ["The remaining notes are on the crystal's structure and ground state.", "The magnetic order is undecided, since the lowest states are too close to rank with confidence."]}, "run_times": {"this_property": ["Our DFT code, r²SCAN single point with density of states (10 atoms, 112 k-points, 832-point k-mesh for the density of states, spin-polarised): 66 s on 16 vCPUs (Intel Xeon)."]}}